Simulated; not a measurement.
{"formula": "Sr2O(SO4)", "space_group": "C2/m", "property": "band gap", "method": {"name": "HSE06, without phonons or spin–orbit coupling, but for the values that name the coupling", "program": "dft", "known_error": "In our tests on crystals other than halides to which it gave 4 to 6 eV, HSE06 missed 14 measured band gaps by 0.4 eV on average, nearly always too narrow, and 28 edges of absorption by as much, either way."}, "notes": ["Coordinates of k are in the reciprocal axes of the conventional cell."], "structure": {"cell": {"a": 13.262, "b": 5.665, "c": 7.158, "beta": 113.62}, "sites": [["Sr", "4i", 0.0098, 0, 0.2553], ["Sr", "4i", 0.3497, 0, 0.8869], ["S", "4i", 0.3257, 0, 0.3553], ["O", "4g", 0, 0.2486, 0], ["O", "4i", 0.2126, 0, 0.3468], ["O", "4i", 0.4055, 0, 0.5693], ["O", "8j", 0.1593, 0.2858, 0.7534]], "relaxed_in": "r²SCAN", "starting_structure": "a calculated one from the Open Quantum Materials Database"}, "values": {"band_gap_eV": 4.54, "gap_type": "indirect", "valence_top_at": "zone-boundary point k = (1, 0, −0.5)", "conduction_bottom_at": "Γ", "least_direct_gap_eV": 4.58, "least_direct_gap_at": "Γ", "band_gap_with_spin_orbit_eV": 4.54}, "ground_state": {"method": "r²SCAN", "program": "dft", "energy_above_hull_meV_per_atom": 78, "band_gap_eV": 3.56, "magnetic_order": "none"}, "notes_on_the_results": {"notes": ["Spin–orbit coupling doesn't change the gap in r²SCAN on this structure, and so is taken not to change HSE06's."]}, "run_times": {"this_property": ["HSE06 single point with band energies (16 atoms, 30 k-points, bands at 4 k-points): 13 s on 16 vCPUs (AMD EPYC).", "r²SCAN+SOC single point with band energies (16 atoms, 48 k-points, with a search for the band edges over many further k-points): 15 s on 16 vCPUs (AMD EPYC).", "Together these used 7.5 vCPU-minutes.", "Of these, the runs added for a study of the band edges with spin–orbit coupling (methods run: r²SCAN+SOC) used 4.0 vCPU-minutes.", "A calculation may also rest on runs that weren't added for it."]}}